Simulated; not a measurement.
{"material": "amorphous Ge₃₁Sb₂₃Te₂₄Se₂₂", "family": "selector and phase-change alloys", "design": {"base": "Ge", "second": "Sb", "second_percent": 23, "third": "Te", "third_percent": 24, "fourth": "Se", "fourth_percent": 22}, "nominal_atomic_percent": {"Ge": 31.0, "Sb": 23.0, "Se": 22.0, "Te": 24.0}, "method": "One cell of this glass, which learned potentials quenched from the melt and DFT then relaxed. One cell's values scatter about the glass's. The melts were cooled under a load, which was chosen to bring six trial glasses near their measured densities. So fast a quench leaves more disorder than a real glass has, and the composition may really crystallise or unmix. VASP then calculated the cells in r²SCAN+rVV10 at one k-point, without spin. A cell counts as relaxed if no force is over 0.15 eV/Å. A learned potential proposes how the ions follow a strain or a field, and directions in which it slides are pinned. That can leave one cell's modulus a fifth too high. The moduli are Voigt's averages, an upper bound. Neighbours are counted within 0.4 Å of the sum of their covalent radii but not across four-membered rings, and their means are over the atoms. The mean bond length averages each kind of bond's median. The formation energy is from the elements' crystals and molecules, whose runs had their own cutoff and k-meshes, with no correction. The electrons' responses are plain r²SCAN's. The spectrum is of independent electrons on a finer mesh, with the empty bands raised by HSE06's shift. Tauc's line is fitted where α is 100,000 to 400,000 per cm. The index is at 1550 nm, from that spectrum alone. The index leaves out the defects' absorption, below the Tauc gap or under 0.25 eV in r²SCAN. A nearly gapless cell's index can be a fifth from the others'.", "check_against_measurements": {"summary": "Against measurements on chalcogenide films and glasses, this method's mean error, and its root-mean-square error in a change, were: density 3% low and 4% (32 cases, and 1 with no value); Young's modulus 14% low and 20% (32 cases); index 7% high and 11% (18 cases); dielectric constant κ 4% high and 24% (8 cases, and 2 with no value); Tauc gap 22% low and 29% (27 cases). Over amorphous materials of all sorts, they were 1% high and 2% for 50 bond lengths, and 1% high and 13% for 53 coordination numbers. Between like materials the Tauc gap did no better than predicting no change. There were too few cases to judge dielectric constant κ. No formation energy or thermal conductivity was compared.", "properties": {"density": {"bar": "met", "least_change_taken_as_resolved": "10%"}, "Young's modulus": {"bar": "missed, with an error in a change of 20%, against a bar of 13% and 44% for predicting no change", "least_change_taken_as_resolved": "22%"}, "refractive index": {"bar": "missed, with an error in a change of 11%, against a bar of 3.5% and 22% for predicting no change", "least_change_taken_as_resolved": "13%"}, "mean bond length": {"bar": "missed, with an error in a change of 2.7% among films, against a bar of 2% and 22% for predicting no change", "least_change_taken_as_resolved": "4%"}, "mean coordination number": {"bar": "missed, with an error in a change of 13% (15% among films), against a bar of 10% and 69% for predicting no change", "least_change_taken_as_resolved": "17%"}}, "failed": {"Tauc gap, between like materials": "an error in a change of 29%, against a bar of 9% and 24% for predicting no change"}}, "atoms_in_the_cell": {"Ge": 32, "Sb": 24, "Se": 23, "Te": 25}, "density_g_per_cm3": 5.279, "youngs_modulus_gpa": 21.276, "mean_coordination": 2.904, "mean_bond_length_angstrom": 2.65, "formation_energy_ev_per_atom": -0.012, "static_dielectric_constant": 24.881, "refractive_index": 4.507, "tauc_gap_ev": 0.512, "bulk_modulus_gpa": 19.023, "shear_modulus_gpa": 8.098, "electronic_dielectric_constant": 15.498, "hse06_gap_between_levels_at_gamma_ev": 0.796, "failures": [], "structure_from_the_learned_potential": {"cubic_cell_side_angstrom": 14.681, "positions_angstrom": {"Ge": [[0.408, 3.009, 14.613], [8.101, 13.025, 3.431], [14.626, 12.7, 6.518], [11.017, 7.183, 13.038], [8.218, 12.287, 5.789], [9.499, 13.799, 7.397], [13.032, 5.361, 10.064], [5.711, 3.261, 1.154], [8.696, 5.4, 0.513], [9.051, 1.264, 1.887], [4.558, 4.382, 13.867], [4.051, 5.357, 8.481], [9.779, 6.979, 7.854], [4.466, 0.386, 13.187], [6.086, 0.183, 7.62], [0.929, 0.781, 13.717], [2.643, 0.167, 7.975], [3.345, 3.815, 6.633], [9.441, 5.673, 11.715], [13.529, 14.188, 14.093], [14.578, 9.096, 4.839], [4.98, 7.433, 7.597], [11.996, 0.214, 5.113], [13.204, 9.333, 6.861], [7.173, 6.185, 10.868], [13.939, 5.938, 7.609], [9.18, 10.38, 8.762], [5.133, 0.354, 2.444], [12.374, 11.654, 6.7], [13.27, 8.117, 2.934], [7.917, 7.809, 14.591], [7.62, 12.139, 10.609]], "Sb": [[11.581, 10.961, 0.188], [7.583, 4.648, 6.891], [6.507, 9.156, 3.511], [11.739, 4.444, 4.612], [4.116, 9.177, 10.645], [3.381, 9.65, 7.843], [3.723, 6.056, 2.878], [1.336, 11.823, 12.998], [10.868, 9.79, 12.315], [3.128, 8.937, 14.371], [13.719, 8.995, 0.447], [10.645, 7.611, 3.128], [1.152, 0.075, 2.732], [1.924, 4.993, 13.694], [13.838, 5.508, 2.79], [1.524, 4.914, 4.452], [1.263, 10.792, 1.008], [7.726, 12.015, 14.228], [4.808, 12.0, 10.904], [11.273, 5.945, 0.818], [5.54, 12.713, 6.0], [12.641, 3.472, 13.514], [1.652, 6.893, 1.089], [2.021, 3.116, 11.054]], "Se": [[6.093, 6.397, 5.687], [4.121, 2.629, 2.757], [4.798, 2.817, 12.103], [6.352, 1.049, 0.296], [13.198, 6.655, 12.152], [12.025, 7.162, 6.477], [9.709, 13.487, 1.76], [2.611, 14.466, 0.401], [8.03, 0.053, 9.052], [5.911, 8.065, 1.24], [4.542, 0.391, 9.413], [0.392, 2.549, 2.286], [11.406, 12.589, 4.72], [7.378, 0.633, 3.812], [14.361, 0.27, 5.577], [10.674, 1.113, 6.874], [13.44, 12.297, 12.618], [10.701, 8.553, 9.453], [13.34, 3.757, 6.542], [8.328, 13.701, 12.392], [5.57, 11.104, 8.043], [14.491, 9.372, 8.744], [1.868, 0.362, 11.612]], "Te": [[11.552, 1.891, 3.131], [6.311, 4.118, 9.459], [8.723, 3.653, 13.197], [2.231, 6.007, 10.126], [11.196, 12.423, 8.914], [10.436, 4.7, 9.488], [13.578, 13.281, 1.84], [3.142, 0.197, 5.462], [1.291, 11.347, 4.722], [1.461, 9.156, 11.973], [7.682, 4.232, 2.611], [5.896, 11.806, 2.617], [8.029, 9.84, 12.306], [1.222, 12.835, 8.779], [1.363, 7.21, 6.103], [9.424, 9.69, 1.703], [11.392, 0.94, 13.74], [1.514, 2.533, 8.204], [4.907, 11.935, 13.752], [3.729, 8.707, 4.012], [5.707, 2.477, 6.192], [13.662, 2.861, 10.893], [6.956, 8.185, 9.195], [5.58, 6.646, 12.892], [9.193, 9.9, 6.045]]}}, "structure_relaxed_by_dft": {"cubic_cell_side_angstrom": 14.774, "positions_angstrom": {"Ge": [[0.464, 3.006, 14.622], [8.296, 13.081, 3.425], [14.696, 12.739, 6.577], [10.927, 7.397, 13.216], [8.354, 12.37, 5.799], [9.565, 13.935, 7.393], [13.219, 5.809, 10.268], [6.076, 3.273, 1.148], [8.677, 5.431, 0.656], [9.189, 1.332, 1.97], [4.464, 4.316, 14.103], [4.083, 5.367, 8.499], [9.93, 6.897, 7.992], [5.072, 0.262, 13.121], [6.139, 0.24, 7.562], [0.997, 0.773, 13.756], [2.678, 0.078, 8.022], [3.34, 3.845, 6.643], [9.524, 5.753, 11.884], [13.672, 14.314, 14.213], [14.679, 9.105, 4.899], [5.102, 7.437, 7.686], [12.177, 0.174, 5.167], [13.301, 9.358, 6.927], [7.24, 6.134, 10.95], [13.936, 5.733, 7.562], [9.162, 10.361, 8.881], [5.187, 0.388, 2.642], [12.447, 11.69, 6.773], [13.326, 8.158, 2.994], [7.694, 7.546, 14.377], [7.493, 12.259, 10.719]], "Sb": [[11.738, 11.02, 0.24], [7.642, 4.595, 6.923], [6.656, 9.124, 3.331], [11.735, 4.371, 4.503], [4.036, 9.164, 10.666], [3.484, 9.642, 7.807], [3.72, 6.115, 2.963], [1.315, 11.876, 13.063], [10.822, 9.979, 12.435], [3.087, 8.886, 14.398], [13.862, 9.009, 0.496], [10.667, 7.75, 3.223], [1.314, 0.107, 2.59], [1.824, 5.071, 13.647], [13.867, 5.53, 2.734], [1.471, 4.934, 4.462], [1.315, 10.818, 1.002], [7.411, 12.775, 14.424], [4.726, 11.969, 11.012], [11.229, 6.171, 0.846], [5.65, 12.826, 5.985], [12.77, 3.526, 13.624], [1.633, 6.843, 1.091], [2.023, 3.104, 11.141]], "Se": [[6.25, 6.487, 5.777], [4.265, 2.667, 2.625], [4.884, 2.745, 12.293], [6.483, 0.643, 0.439], [13.17, 6.868, 12.521], [12.091, 7.184, 6.537], [9.877, 13.629, 1.757], [2.634, 14.508, 0.374], [8.105, 0.285, 8.93], [5.856, 8.076, 1.119], [4.624, 0.271, 9.393], [0.493, 2.578, 2.196], [11.533, 12.666, 4.768], [7.563, 0.604, 3.89], [14.523, 0.219, 5.677], [10.821, 1.106, 6.866], [13.506, 12.396, 12.764], [10.709, 8.546, 9.586], [13.363, 3.617, 6.36], [7.521, 14.324, 12.254], [5.609, 11.201, 8.026], [14.546, 9.535, 8.829], [1.59, 0.409, 11.536]], "Te": [[11.769, 1.804, 3.107], [6.336, 4.108, 9.482], [8.815, 3.693, 13.378], [2.185, 6.025, 10.059], [11.159, 12.455, 8.949], [10.701, 4.778, 9.693], [13.787, 13.372, 1.854], [3.138, 0.095, 5.508], [1.26, 11.383, 4.765], [1.344, 9.192, 12.054], [7.96, 4.323, 2.913], [6.104, 11.835, 2.543], [8.014, 10.272, 12.642], [1.297, 12.777, 8.807], [1.266, 7.158, 6.201], [9.58, 9.933, 1.895], [11.54, 0.972, 13.806], [1.592, 2.502, 8.285], [4.769, 11.764, 13.862], [3.846, 8.806, 3.995], [5.679, 2.524, 6.075], [13.809, 3.175, 10.957], [6.903, 8.278, 9.438], [5.534, 6.585, 12.896], [9.213, 9.959, 6.144]]}}, "run_times": ["melt and quench on a learned NEP in LAMMPS, and an anneal on PET-MAD-S 1.6, 6 runs (96 to 104 atoms): 795 to 1,562 s each on 4 vCPUs (AMD EPYC, Intel Xeon).", "r²SCAN+rVV10 relaxation in VASP, 6 runs (96 to 104 atoms): 963 to 1,414 s each on 16 vCPUs (AMD EPYC, Intel Xeon).", "r²SCAN response to a field in VASP, 2 runs (96 to 104 atoms): 1,403 to 2,972 s each on 16 vCPUs (AMD EPYC, Intel Xeon).", "r²SCAN+rVV10 force constants in VASP, 2 runs (96 to 104 atoms): 518 to 734 s each on 16 vCPUs (AMD EPYC, Intel Xeon).", "r²SCAN+rVV10 elastic constants in VASP, 6 runs (96 to 104 atoms): 701 to 1,846 s each on 16 vCPUs (AMD EPYC, Intel Xeon).", "HSE06 levels in VASP, 4 runs (96 to 104 atoms): 157 to 261 s each on 16 vCPUs (AMD EPYC).", "r²SCAN optical spectrum in VASP, 4 runs (96 to 104 atoms): 487 to 927 s each on 16 vCPUs (AMD EPYC).", "r²SCAN response to a field in VASP, with no result, 2 runs: 70 to 6,429 s each on 16 vCPUs (AMD EPYC, Intel Xeon)."]}